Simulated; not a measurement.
{"formula": "Ba2LaSbO6", "space_group": "R-3", "property": "point defect", "of": {"defect": "Ba vacancy"}, "method": {"name": "r²SCAN supercell at one k-point, searched from several starting structures in PBEsol, corrected for its size, and set against HSE06's band edges", "program": "VASP 6.6.1, with our DFT code for the band edges and the permittivity, and pydefect 0.10.1 for the correction", "known_error": "This sort of defect wasn't checked systematically, but donors' levels deeper than 0.1 eV were 0.4 eV from measured ones on average, and anion vacancies' 0.6 eV, and localised holes were up to 0.8 eV too deep; formation energies were 0.5 eV off for Schottky and Frenkel pairs, nearly all in halides, and a like calculation of neutral oxygen vacancies was 0.8 eV off."}, "notes": ["Charges from +2 to −2 were calculated, in a supercell of 60 atoms whose images lie 10.5 Å apart. There, at one mean-value k-point, away from Γ, VASP relaxed 36 defect structures with PBEsol, and then, with r²SCAN, the best at each charge that the defect held. A relaxation stops, often at its first step in the second functional, once it is predicted to gain under 4 meV more in the first or 8 meV in the second, and that gain is counted. One that runs out of steps may have up to 50 meV left. The size correction (after Kumagai and Oba) uses a static permittivity of 20 to 27 by axis.", "The remaining notes are on the crystal's structure and ground state.", "The gap in r²SCAN is typically 20 to 30% too narrow, by our tests."], "caution": "Some of these results are doubtful; see the notes after them.", "structure": {"cell": {"a": 6.14, "c": 14.852}, "sites": [["Ba", "6c", 0, 0, 0.2517], ["La", "3a", 0, 0, 0], ["Sb", "3b", 0, 0, 0.5], ["O", "18f", 0.031, 0.4669, 0.2441]], "relaxed_in": "r²SCAN", "starting_structure": "a calculated one from the Materials Project"}, "values": {"host_band_gap_eV": 5.85, "stable_charges": [2, -1, -2], "further_charges_may_be_stable": true, "transition_levels": [{"charges": "+2/-1", "above_valence_band_eV": 0.46, "below_conduction_band_eV": 5.4}, {"charges": "-1/-2", "above_valence_band_eV": 1.09, "below_conduction_band_eV": 4.76, "kind": "hole localised at the defect"}], "formation_energy_with_fermi_level_at_valence_band_top_eV": {"+2": 3.03, "0": 3.95, "-1": 4.4, "-2": 5.49}, "formation_energy_with_fermi_level_in_mid_gap_eV": -0.36, "growth_for_these_energies": {"favours_the_defect": "most", "chemical_potentials_from_elements_at_0_K_eV": {"Ba": -5.39}, "in_equilibrium_with": ["O₂ gas at 1000 K and 1 bar", "solid La₃SbO₇ from the Materials Project", "solid BaSb₂O₆ from the Materials Project"]}, "opposite_growth": {"chemical_potentials_from_elements_at_0_K_eV": {"Ba": -2.29}, "in_equilibrium_with": ["solid BaO from the Materials Project", "solid BaLa₂O₄ from the Materials Project", "solid Ba₃Sb₄O from the Materials Project"], "adds_to_formation_energy_eV": 3.11}, "unpaired_electrons": {"+2": 0, "-1": 1, "-2": 0}, "capture_of_a_carrier": {"charge_before": -1, "captures": "electron", "zero_phonon_line_eV": 4.76, "relaxation_energy_eV": 1.43, "mean_phonon_energy_meV": 53, "huang_rhys_factor": 27.1, "classical_barrier_to_nonradiative_capture_eV": 1.95, "emission_peak_if_radiative_eV": 3.34, "emission_width_at_300_K_eV": 0.74}}, "ground_state": {"method": "r²SCAN", "program": "our DFT code", "energy_above_hull_meV_per_atom": 0, "magnetic_order": "none"}, "notes_on_the_results": {"notes": ["Aligned by the mean electrostatic potential, HSE06's valence-band top lies 0.77 eV below r²SCAN's, and its conduction-band bottom 0.24 eV above r²SCAN's, whose gap is 4.85 eV with the supercell's settings. These values leave out spin–orbit coupling, which hardly changes the ground state's gap. Unless it is said below, a deep level stays put while those edges move, so its depth changes by that edge's shift.", "The level (+2/−1) is where those two charges cross, but the charge +1 may be stable between them, since its electron might trap itself in so polar a crystal, and no distortion that would trap it was calculated. Whatever that state's energy, the charges +2 and 0 cross 0.46 eV above the valence-band top and 5.39 eV below the conduction-band bottom. At the level (−1/−2) the hole is localised on a pair of O that were 2.77 Å apart. Its energy is taken from the orbital that it empties, in the distorted cell with that orbital filled, since r²SCAN would spread it out, and moves with the valence-band top from r²SCAN to HSE06.", "At a charge of −2, its 12 nearest O (at first 2.78 to 3.37 Å away) move about 0.15 Å outwards. At a charge of +2, one O atom nearby moves 1.0 Å towards the site, and then has 1 O at 1.52 Å, while 3 other O atoms move 0.5 to 0.8 Å, and 4 atoms have between them formed 2 O–O bonds of 1.52 Å. At a charge of −1 the defect has the localised hole. It is shared by two O, which close from 2.77 to 2.35 Å and hold 45% and 43% of its orbital.", "At a charge of 0 it or the atoms near it can rearrange, but the best such structure that was found misses being stable by 0.01 eV where it comes nearest: its 12 nearest O (at first 2.78 to 3.37 Å away) move by up to 0.3 Å outwards and 0.6 Å inwards, and two O have formed a bond of 1.52 Å.", "At a charge of −1 the defect can capture an electron from the conduction-band bottom, which frees 4.76 eV. The atoms then move, by 4.3 amu^½ Å in mass-weighted distance, and give 1.43 eV to phonons, so the emission peaks at 3.34 eV. Of that relaxation, 0.42 eV is the correction for the cell's size, mostly for the ions' polarisation beyond it. The motion and its forces are only those within the cell. By the forces that set off that motion, the phonons' mean energy is 53 meV, and so the Huang–Rhys factor is 27. That makes the band 0.65 eV wide at half its height in the cold, and 0.74 eV at 300 K. The two states' parabolas cross 1.9 eV up, which is the classical barrier to capture without light. Any error in HSE06's gap passes into these energies. Stiff modes rule the phonons' mean energy, so the Huang–Rhys factor is a lower bound. The electron is taken from its band's edge, though by this method it first traps itself in this crystal, by 0.93 eV, which would lower the zero-phonon line by as much. In our tests in GaN, this method's emission peaks were 0.15 to 0.9 eV too low.", "At a charge of +2 and 0 at least one starting structure didn't settle, or rearranged the whole cell, and is left out. At a charge of 0 or above, the vacancy's holes can bond the anions around it in many ways. So further starting structures brought those anions together, or moved one towards the empty site. The most promising new structures, if any, were also relaxed in r²SCAN, and count where it finds them clearly lower. A still lower one isn't ruled out. Much of the conduction-band bottom lies on La, whose 4f levels r²SCAN misplaces, so the defect's levels are less sure than usual.", "These further numbers aren't settled. With a calculated band mass of 0.55 free-electron masses, a hydrogen-like model would bind the electron at a charge of +1 by roughly 0.061 eV.", "With the Fermi level at the valence-band top, La on Ba's site and a distant vacancy of La together cost 3.6 eV less, so there this vacancy may turn into such a pair. By this method a hole also traps itself in the perfect crystal, by 0.60 eV, so no more than the rest of its depth binds it to the defect.", "O₂ is taken as no richer than at 1000 K and 1 bar, and all else is at 0 K. With the Fermi level less than 3.11 eV below the conduction-band bottom its energy is below zero, so it would form until it had pushed the Fermi level back.", "Only the nearest neighbours are listed, so longer bonds may be left out. HSE06 often makes so wide a gap too narrow, by a few tenths of an eV or, in the widest, by over 2 eV, so levels may lie further from one edge or both than is given, and one just inside the true gap may be missed. The edges' error also passes into the formation energies of charged states, and of those with a shallow or localised carrier."]}, "run_times": {"this_property": ["Our DFT code, r²SCAN single point (10 atoms, 4×4×4 k-mesh): 7 s on 4 vCPUs (AMD EPYC).", "Our DFT code, HSE06 single point with band energies (10 atoms, 3×3×3 k-mesh, bands at 1 k-point): 16 s on 16 vCPUs (AMD EPYC).", "Our DFT code, r²SCAN single point with band energies (10 atoms, 5×5×5 k-mesh, bands at 4 k-points): 10 s on 4 vCPUs (AMD EPYC).", "Our DFT code, r²SCAN DFPT Γ-point phonons, permittivity and Born charges with their ground state (10 atoms, 4×4×4 k-mesh, further k-points of its own for the field's response): 22 s on 16 vCPUs (AMD EPYC).", "pydefect, finite-size charge corrections, 32 runs: 2 to 4 s each on 4 vCPUs (AMD EPYC), summing to 81 s.", "Its runs, timed or not, include those on the perfect crystal, and any on an element, but not those behind its hull of competing phases."]}}